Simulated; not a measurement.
{"formula": "SmRh3C", "space_group": "Pm-3m", "property": "surface energy and work function", "of": {"face": "(1 1 1)", "termination": "half a plane of C, with SmRh3 at 1.21 Å beneath it as cut"}, "method": {"name": "r²SCAN on a slab", "program": "our DFT code", "known_error": "In our r²SCAN tests, work functions were 0.2 eV too low on average and up to 0.7 (37 faces of 16 crystals), and five elements' mean surface energies within 21% of measurement; compounds' are untested."}, "notes": ["The surface stress is rough: in our test on one face of a metal, it went from 0.8 to 1.9 N/m with the mesh and the thickness.", "The cut leaves half of one plane on each side, and a face that ends in a whole plane can have very different values.", "The cut breaks 19.8 Rh–Rh (2.96 Å), 19.8 Sm–Rh (2.96 Å) and 9.9 Rh–C (2.09 Å) bonds per nm², for the two new faces together.", "The slab is bare and stoichiometric. A learned potential (PET-OMat) chose its cut and starting positions, from which r²SCAN relaxed it. A reconstruction may have been missed, and no other thickness was tried.", "The remaining notes are on the crystal's structure and ground state.", "Sm is calculated as trivalent, with its 4f electrons held in the core, so their moment and levels are left out. Its PAW file is pslibrary's, regenerated with an added f projector that was set by agreement with VASP."], "structure": {"cell": {"a": 4.18}, "sites": [["Sm", "1a", 0, 0, 0], ["Rh", "3c", 0, 0.5, 0.5], ["C", "1b", 0.5, 0.5, 0.5]], "relaxed_in": "r²SCAN", "starting_structure": "a calculated one from the Materials Project", "slab": {"atoms": 60, "thickness_A": 14.5, "surface_cell": {"a": 5.91, "b": 10.24, "gamma": 90.0}}}, "values": {"surface_energy_J_per_m2": 1.74, "work_function_eV": 4.26, "tensile_surface_stress_averaged_over_directions_N_per_m": 2.0, "outer_atoms_move_out_from_slab_middle_A": {"C": -0.38}}, "ground_state": {"method": "r²SCAN", "program": "our DFT code", "energy_above_hull_meV_per_atom": 0, "magnetic_order_without_4f_moments": "none"}, "notes_on_the_results": {"notes": ["Another cut of this face gives 1.81 J/m², as the mean of its two sides."]}, "run_times": {"this_property": ["The learned potential PET-OMat, first guess at the structure, which DFT may not use (5 atoms): 7 s on 4 vCPUs (AMD EPYC).", "The learned potential PET-OMat, screening and relaxations of candidate slabs, 3 runs (at most 112 atoms): from 27 s (1 face) to 96 s (7 faces) on 16 vCPUs, summing to 2.6 min.", "Our DFT code, r²SCAN relaxation in a fixed cell, 5 runs (cell with vacuum): from 21 s (20 atoms, 81 k-points, 5 steps) to 2.2 min (60 atoms, 28 k-points, 6 steps) on 16 vCPUs (AMD EPYC), summing to 5.1 min.", "Our DFT code, r²SCAN single point, 7 runs: from 18 s (10 atoms, 1,540 k-points) to 1.8 min (60 atoms, 60 k-points, cell with vacuum) on 16 vCPUs (AMD EPYC), summing to 5.1 min.", "Our DFT code, r²SCAN single point, 3 runs (5 atoms): from 17 s (2,704 k-points) to 39 s (2,700 k-points) on 4 vCPUs (AMD EPYC), summing to 90 s.", "Together these used 3.5 vCPU-hours.", "These runs were for 5 cuts of its faces together."]}}